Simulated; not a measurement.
{"formula": "TaPd8Al2", "space_group": "Immm", "property": "orbital make-up of the electronic states", "method": {"name": "r²SCAN, with Löwdin's projections of the states", "program": "our DFT code", "known_error": "In our tests on 61 crystals, our DFT code and VASP agreed within 0.05 eV on a centre and 1 point on a share nine times in ten, but another choice of orbitals often changes a share by 10 to 60% of itself, and typically moves a centre by 0.1 eV, or by 0.3 for an early metal's d and 0.7 for a metal's p."}, "notes": ["Our DFT code projects the states on free atoms' orbitals, made orthogonal by Löwdin's method, and our own script averages over energy, so counts and shares are approximate.", "A shell's centre is the mean energy of the middle 80% of its filled states, over all its element's atoms, and its marks are the means around their 10% and 90% points. Its count includes its share of the bonds, so a formally empty shell has one too.", "Energies are from the Fermi level, and states are counted down to −12 eV, or −17 for Ta 5d and Al 3p. A shell may have gaps between its marks, so its centre is a mean and needn't be a level. Weight in a distant band can pull a mark far out, and the centre too.", "Densities of states are of both spins, and are converged to about 5%, except beside narrow peaks and in dips. Those at the Fermi level are averaged over about 0.1 eV, so beside a steep edge they take in its tail.", "The rest of the states lies in shells that aren't named, such as most elements' outer s, or in no orbital, as between the atoms. Most metals' empty p shells aren't projected on, so their neighbours' counts and shares take in part of that weight.", "These states are calculated without spin–orbit coupling, which would split Ta 5d."], "values": {"filled_shells": {"Ta 5d": {"electrons_per_atom": 3.6, "centre_eV": -3.36, "lower_mark_eV": -5.5, "upper_mark_eV": -0.6}, "Pd 4d": {"electrons_per_atom": 9.3, "centre_eV": -3.27, "lower_mark_eV": -5.3, "upper_mark_eV": -1.4}, "Al 3p": {"electrons_per_atom": 2.1, "centre_eV": -3.6, "lower_mark_eV": -5.9, "upper_mark_eV": -0.7}}, "states_at_the_fermi_level_per_eV_per_atom": 0.32, "mean_states_per_eV_per_atom_in_ranges_from_the_fermi_level": {"−1.5 to 0 eV": 0.65, "−0.3 to 0 eV": 0.36, "0 to 0.3 eV": 0.3, "0 to 1.5 eV": 0.38}, "shares_at_the_fermi_level_percent": {"Pd 4d": 37, "Ta 5d": 21, "Al 3p": 19, "the rest": 23}, "states_at_the_fermi_level_per_eV_per_atom_of_its_element": {"Ta 5d": 0.75, "Pd 4d": 0.16, "Al 3p": 0.34}}, "structure": {"cell": {"a": 3.983, "b": 6.884, "c": 12.144}, "sites": [["Ta", "2a", 0, 0, 0], ["Pd", "4h", 0, 0.2028, 0.5], ["Pd", "4j", 0.5, 0, 0.1471], ["Pd", "8l", 0, 0.2768, 0.1635], ["Al", "4i", 0, 0, 0.3147]], "relaxed_in": "r²SCAN", "starting_structure": "a calculated one from the Alexandria database"}, "ground_state": {"method": "r²SCAN", "program": "our DFT code", "energy_above_hull_meV_per_atom": 35, "magnetic_order": "none"}, "notes_on_the_results": {"notes": ["Within 1.5 eV of the Fermi level the density of states, per eV and atom and averaged over about 0.1 eV, is highest (1.12) at the lower end of that range. Within 1.5 eV of the Fermi level it is lowest (0.22) at +0.55 eV."]}, "run_times": {"this_property": ["Our DFT code, r²SCAN single point with density of states (11 atoms, 9×9×9 k-mesh, 17×17×17 k-mesh for the density of states): 43 s on 16 vCPUs (AMD EPYC)."]}}